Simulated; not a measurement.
{"formula": "KIO3", "space_group": "R3m", "property": "infrared spectrum", "method": {"name": "r²SCAN, from the harmonic vibrations at Γ and the Born charges", "program": "dft", "known_error": "In our tests of r²SCAN on 200 measured infrared and Raman lines of 41 crystals, half of the frequencies were within 1.6% and nine in ten within 7%, soft ones worst, but no intensity was compared with a measurement."}, "notes": ["By symmetry, the optical modes are 3A1 + 4E, seen in both Raman and infrared spectra; and A2, seen in neither.", "Only a few kinds of bond are examined in naming a mode's motion, so it may also stretch others.", "The lines are at their harmonic, transverse frequencies. Stability away from Γ wasn't calculated. Intensities are areas, averaged over directions and for a mole of the formula as it's written. A relative one has the largest as 100, and is null where symmetry forbids the line. Brackets give the direction of the field that is absorbed. Only the main shares of the kinetic energy are given.", "The values leave out spin–orbit coupling.", "The remaining notes are on the crystal's structure and ground state.", "The gap in r²SCAN is typically 20 to 30% too narrow, by our tests.", "With spin–orbit coupling a gap in r²SCAN is usually too narrow, so it needn't be nearer the real one than the gap without."], "values": {"infrared_active_lines": 7, "strongest_line_cm-1": 709, "its_intensity_km_per_mol": 1819, "total_intensity_km_per_mol": 2572, "highest_polar_longitudinal_frequency_cm-1": 807, "lines": [{"frequency_cm-1": 86, "symmetry": "E (⊥ c)", "relative_intensity": 7, "raman_active": true, "kinetic_energy": "K 79%"}, {"frequency_cm-1": 88, "symmetry": "A1 (∥ c)", "relative_intensity": 3, "raman_active": true, "kinetic_energy": "K 82%"}, {"frequency_cm-1": 104, "symmetry": "A2", "relative_intensity": null, "raman_active": false, "kinetic_energy": "O 100%", "motion": "turns IO₃ groups"}, {"frequency_cm-1": 161, "symmetry": "E (⊥ c)", "relative_intensity": 0, "raman_active": true, "kinetic_energy": "O 88%", "motion": "turns IO₃ groups"}, {"frequency_cm-1": 288, "symmetry": "E (⊥ c)", "relative_intensity": 6, "raman_active": true, "kinetic_energy": "O 90%", "motion": "bends IO₃ groups"}, {"frequency_cm-1": 334, "symmetry": "A1 (∥ c)", "relative_intensity": 10, "raman_active": true, "kinetic_energy": "O 80%, I 20%", "motion": "bends IO₃ groups"}, {"frequency_cm-1": 709, "symmetry": "E (⊥ c)", "relative_intensity": 100, "raman_active": true, "kinetic_energy": "O 87%", "motion": "stretches I–O antisymmetrically"}, {"frequency_cm-1": 746, "symmetry": "A1 (∥ c)", "relative_intensity": 15, "raman_active": true, "kinetic_energy": "O 92%", "motion": "stretches I–O symmetrically"}]}, "structure": {"cell": {"a": 6.24, "c": 7.95}, "sites": [["K", "3a", 0, 0, 0], ["I", "3a", 0, 0, 0.5043], ["O", "9b", 0.1484, 0.8516, 0.3963]], "relaxed_in": "r²SCAN", "starting_structure": "a calculated one from the Materials Project"}, "ground_state": {"method": "r²SCAN", "program": "dft", "energy_above_hull_meV_per_atom": 8, "magnetic_order": "none"}, "notes_on_the_results": {"notes": ["The Born charges, as means over directions and each element's atoms, are 1.23 for K, 3.76 for I and −1.66 for O. A line's dipole needn't follow from the mean Born charges, since their principal values run from −3.10 to −0.93 for O.", "The remaining notes are on the crystal's structure and ground state.", "The crystal lies 8 meV per atom above another structure of this formula, one from the Materials Project in space group P1."]}, "run_times": {"this_property": ["r²SCAN DFPT Γ-point phonons, permittivity and Born charges with their ground state (5 atoms, 196 k-points, further k-points of its own for the field's response): 21 s on 16 vCPUs (Intel Xeon)."]}}